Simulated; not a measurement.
{"formula": "LaZnSn2", "space_group": "P4/nmm", "property": "relaxed structure and formation energy", "method": {"name": "r²SCAN", "program": "dft", "known_error": "On alloys and other crystals with few anions or none in our tests, it missed measured formation enthalpies by 0.05 eV per atom and volumes by 1.5% on average. Its competing phases and elements may have used any of our builds. Put on one zero, their energies agreed within 0.13 meV per atom in nine of ten, but about one magnetic run in fifty ended in another state."}, "notes": ["A learned potential took the relaxation's first steps, and DFT finished it. No distortion of lower symmetry was looked for, except any that an order of spins or orbitals brings, so the crystal may be unstable against one.", "The values with spin–orbit coupling rest on a further run, with no atom moved. All the others leave it out.", "The hull is built from a list of measured and predicted phases of these elements, in the same method. Most of those were relaxed by a learned potential and then loosely by DFT, which in a few left the potential's cell as it was.", "The states at the Fermi level are averaged over about 0.1 eV.", "A label such as Sn1 counts that element's sites, in the structure's order.", "The formation energy is relative to double hcp La, hcp Zn and grey Sn.", "Our list of phases has no other structure of this formula, so none was compared.", "r²SCAN puts grey tin, the reference for Sn, about 0.1 eV per atom too far below white tin, the metal (against the real difference in Mehl et al., arXiv:2010.07168). So a metal's formation energy can be about 0.1 eV too high for each Sn atom, as our fit to measured intermetallics also finds, with a wide scatter. That changes its energy above the hull only where elemental Sn is a competing phase."], "values": {"formation_energy_eV_per_atom": -0.552, "energy_above_hull_meV_per_atom": 35, "cohesive_energy_eV_per_atom": 3.53, "band_gap_eV": 0.0, "states_at_fermi_level_per_eV_per_atom": 0.42, "unenhanced_sommerfeld_coefficient_mJ_per_K2_per_mol_of_atoms": 0.98, "density_g_per_cm3": 7.05, "volume_Å3_per_atom": 26.0, "magnetic_order": "none", "formation_energy_with_spin_orbit_eV_per_atom": -0.554, "band_gap_with_spin_orbit_eV": 0.0, "states_at_fermi_level_with_spin_orbit_per_eV_per_atom": 0.42, "dimensions_of_bonding": 3, "is_polar": false, "nearest_neighbours_Å": {"Zn–Sn": 2.77, "Sn–Sn": 3.16, "La–Sn": 3.29}, "neighbours": {"La": "8 Sn (4 at 3.29 and 4 at 3.46 Å) and 4 Zn at 3.40 Å [distorted cuboctahedron]", "Zn": "4 Sn at 2.77 Å, 4 Zn at 3.16 Å and 4 La at 3.40 Å", "Sn1": "4 Sn at 3.16 Å and 4 La at 3.46 Å", "Sn2": "4 Zn at 2.77 Å and 4 La at 3.29 Å"}, "lowest_mixture_of_other_formulas": [{"formula": "La2Zn3Sn6", "space_group": "Cmcm", "share_of_atoms": 0.5, "formation_energy_eV_per_atom": -0.445, "structure_is_by_analogy": true}, {"formula": "LaZnSn", "space_group": "P6_3/mmc", "share_of_atoms": 0.341, "formation_energy_eV_per_atom": -0.77, "structure_is_from": "the Materials Project"}, {"formula": "La2Sn5", "space_group": "Cmmm", "share_of_atoms": 0.159, "formation_energy_eV_per_atom": -0.641, "structure_is_from": "the Materials Project"}], "energy_above_that_mixture_meV_per_atom": 35}, "structure": {"origin_choice": 2, "cell": {"a": 4.472, "c": 10.399}, "sites": [["La", "2c", 0.25, 0.25, 0.2459], ["Zn", "2a", 0.75, 0.25, 0], ["Sn", "2b", 0.75, 0.25, 0.5], ["Sn", "2c", 0.25, 0.25, 0.8425]], "relaxed_in": "r²SCAN", "before_relaxation": {"source": "a calculated one from the Alexandria database", "space_group": "P4/nmm", "origin_choice": 2, "cell": {"a": 4.531, "c": 10.116}, "sites": [["La", "2c", 0.25, 0.25, 0.2441], ["Zn", "2a", 0.75, 0.25, 0], ["Sn", "2b", 0.75, 0.25, 0.5], ["Sn", "2c", 0.25, 0.25, 0.8311]]}}, "notes_on_the_results": {"notes": ["The relaxed crystal is itself among the listed phases, one built by analogy.", "No lower state came from starting with parallel or opposed spins."]}, "run_times": {"relaxation_and_ground_state": ["The learned potential PET-MAD, first guess at the structure, which DFT may not use (8 atoms): 16 s on 4 vCPUs (AMD EPYC).", "r²SCAN single point, 10 runs: from 8 s (8 atoms, 192 k-points, light settings) to 22 s (16 atoms, 98 k-points, spin-polarised, light settings) on 4 vCPUs (AMD EPYC), summing to 2.3 min.", "r²SCAN single point, 2 runs (16 atoms, spin-polarised, light settings): 12 s (100 k-points) and 14 s (96 k-points) on 16 vCPUs (AMD EPYC).", "r²SCAN relaxation (8 atoms, 196 k-points, 5 steps): 16 s on 4 vCPUs (AMD EPYC).", "r²SCAN single point with band energies (8 atoms, 256 k-points, bands at 121 k-points): 9 s on 16 vCPUs (AMD EPYC).", "r²SCAN single point with density of states (8 atoms, 147 k-points, 1,176-point k-mesh for the density of states): 15 s on 4 vCPUs (AMD EPYC).", "r²SCAN+SOC single point with density of states (8 atoms, 147 k-points, 1,176-point k-mesh for the density of states): 25 s on 16 vCPUs (AMD EPYC).", "Together these used 28 vCPU-minutes."]}}